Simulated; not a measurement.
{"formula": "Co2SiO4", "space_group": "Imma", "property": "infrared spectrum", "method": {"name": "r²SCAN+U (U = 2.3 eV on Co), from the harmonic vibrations at Γ and the Born charges, with those charges from Berry phases, and with the electronic permittivity in HSE06", "program": "dft", "known_error": "In our tests of r²SCAN on 200 measured infrared and Raman lines of 41 crystals, half of the frequencies were within 1.6% and nine in ten within 7%, soft ones worst, but no intensity was compared with a measurement; none of those tests was on a magnet."}, "notes": ["In our tests HSE06's electronic permittivity was 5% below the measured one in MnO, and 7 to 25% below PBEsol+U's in four oxides.", "By symmetry, the optical modes are 11Ag + 7B1g + 9B2g + 12B3g, seen in Raman spectra alone; 13B1u + 12B2u + 10B3u, seen in infrared spectra alone; and 7Au, seen in neither.", "Only a few kinds of bond are examined in naming a mode's motion, so it may also stretch others.", "The magnetic order has less symmetry than the atoms, and the modes are averaged over its domains, so any splitting that it causes is left out.", "The lines are at their harmonic, transverse frequencies. Stability away from Γ wasn't calculated. Intensities are areas, averaged over directions and for a mole of the formula as it's written. A relative one has the largest as 100, and is null where symmetry forbids the line. Brackets give the direction of the field that is absorbed. Only the main shares of the kinetic energy are given.", "The remaining notes are on the crystal's structure and ground state.", "The measured crystal that matches it was made under high pressure, and may be only metastable at normal pressure.", "A real form can lie above another if it is made at high pressure or temperature. DFT can also misrank two forms, as r²SCAN puts rutile above anatase, and hcp Co above bcc.", "In our tests on oxides, the gap in r²SCAN with a U missed measured ones by 0.5 eV on average, and was about as often too wide as too narrow.", "r²SCAN+U can choose the wrong magnetic order, or give one to a crystal that really has none."], "caution": "The crystal's structure or ground state is in some doubt; see the notes after the results.", "structure": {"cell": {"a": 5.762, "b": 11.542, "c": 8.33}, "sites": [["Co", "4a", 0, 0, 0], ["Co", "4e", 0, 0.25, 0.0274], ["Co", "8g", 0.25, 0.624, 0.25], ["Si", "8h", 0, 0.1214, 0.3837], ["O", "4e", 0, 0.25, 0.2854], ["O", "4e", 0, 0.25, 0.7813], ["O", "8h", 0, 0.014, 0.2562], ["O", "16j", 0.2353, 0.1229, 0.4934]], "relaxed_in": "r²SCAN+U (U = 2.3 eV on Co)", "starting_structure": "a measured one from the Crystallography Open Database"}, "values": {"infrared_active_lines": 35, "strongest_line_cm-1": 877, "its_intensity_km_per_mol": 996, "total_intensity_km_per_mol": 4902, "highest_polar_longitudinal_frequency_cm-1": 999, "lines": [{"frequency_cm-1": 139, "symmetry": "B3u (∥ a)", "relative_intensity": 0, "raman_active": false, "kinetic_energy": "Co 92%"}, {"frequency_cm-1": 141, "symmetry": "B2u (∥ b)", "relative_intensity": 0, "raman_active": false, "kinetic_energy": "Co 92%"}, {"frequency_cm-1": 143, "symmetry": "B2g", "relative_intensity": null, "raman_active": true, "kinetic_energy": "Co 77%"}, {"frequency_cm-1": 154, "symmetry": "B1g", "relative_intensity": null, "raman_active": true, "kinetic_energy": "Co 97%"}, {"frequency_cm-1": 156, "symmetry": "Au", "relative_intensity": null, "raman_active": false, "kinetic_energy": "Co 84%"}, {"frequency_cm-1": 174, "symmetry": "B3g", "relative_intensity": null, "raman_active": true, "kinetic_energy": "Co 85%"}, {"frequency_cm-1": 176, "symmetry": "B1u (∥ c)", "relative_intensity": 0, "raman_active": false, "kinetic_energy": "Co 87%"}, {"frequency_cm-1": 176, "symmetry": "Ag", "relative_intensity": null, "raman_active": true, "kinetic_energy": "Co 89%"}, {"frequency_cm-1": 180, "symmetry": "Au", "relative_intensity": null, "raman_active": false, "kinetic_energy": "Co 83%"}, {"frequency_cm-1": 180, "symmetry": "B3u (∥ a)", "relative_intensity": 0, "raman_active": false, "kinetic_energy": "Co 77%, O 18%"}, {"frequency_cm-1": 185, "symmetry": "B1g", "relative_intensity": null, "raman_active": true, "kinetic_energy": "Co 80%, O 17%"}, {"frequency_cm-1": 189, "symmetry": "B1u (∥ c)", "relative_intensity": 0, "raman_active": false, "kinetic_energy": "Co 89%"}, {"frequency_cm-1": 193, "symmetry": "B2g", "relative_intensity": null, "raman_active": true, "kinetic_energy": "Co 91%"}, {"frequency_cm-1": 193, "symmetry": "B3u (∥ a)", "relative_intensity": 0, "raman_active": false, "kinetic_energy": "Co 89%"}, {"frequency_cm-1": 202, "symmetry": "B3g", "relative_intensity": null, "raman_active": true, "kinetic_energy": "Co 72%, O 19%"}, {"frequency_cm-1": 205, "symmetry": "B2u (∥ b)", "relative_intensity": 0, "raman_active": false, "kinetic_energy": "Co 87%"}, {"frequency_cm-1": 216, "symmetry": "B1u (∥ c)", "relative_intensity": 0, "raman_active": false, "kinetic_energy": "Co 91%"}, {"frequency_cm-1": 218, "symmetry": "B3g", "relative_intensity": null, "raman_active": true, "kinetic_energy": "Co 55%, O 25%, Si 20%"}, {"frequency_cm-1": 242, "symmetry": "B1g", "relative_intensity": null, "raman_active": true, "kinetic_energy": "O 73%, Si 23%", "motion": "turns Si₂O₇ groups"}, {"frequency_cm-1": 243, "symmetry": "B2u (∥ b)", "relative_intensity": 4, "raman_active": false, "kinetic_energy": "Co 46%, O 28%, Si 26%"}, {"frequency_cm-1": 246, "symmetry": "Ag", "relative_intensity": null, "raman_active": true, "kinetic_energy": "O 40%, Co 35%, Si 25%"}, {"frequency_cm-1": 256, "symmetry": "B2g", "relative_intensity": null, "raman_active": true, "kinetic_energy": "O 87%", "motion": "turns Si₂O₇ groups"}, {"frequency_cm-1": 261, "symmetry": "B3g", "relative_intensity": null, "raman_active": true, "kinetic_energy": "O 39%, Co 33%, Si 28%"}, {"frequency_cm-1": 268, "symmetry": "B2u (∥ b)", "relative_intensity": 2, "raman_active": false, "kinetic_energy": "Co 71%, O 21%"}, {"frequency_cm-1": 270, "symmetry": "B1u (∥ c)", "relative_intensity": 22, "raman_active": false, "kinetic_energy": "O 47%, Co 40%", "motion": "stretches Co–O"}, {"frequency_cm-1": 274, "symmetry": "Ag", "relative_intensity": null, "raman_active": true, "kinetic_energy": "Co 55%, O 31%"}, {"frequency_cm-1": 279, "symmetry": "B3u (∥ a)", "relative_intensity": 7, "raman_active": false, "kinetic_energy": "O 65%, Co 34%"}, {"frequency_cm-1": 285, "symmetry": "B3g", "relative_intensity": null, "raman_active": true, "kinetic_energy": "O 51%, Co 35%", "motion": "turns Si₂O₇ groups"}, {"frequency_cm-1": 290, "symmetry": "B1u (∥ c)", "relative_intensity": 1, "raman_active": false, "kinetic_energy": "Co 75%, O 19%"}, {"frequency_cm-1": 290, "symmetry": "B2g", "relative_intensity": null, "raman_active": true, "kinetic_energy": "O 72%, Co 17%", "motion": "stretches Co–O"}, {"frequency_cm-1": 297, "symmetry": "B2u (∥ b)", "relative_intensity": 17, "raman_active": false, "kinetic_energy": "O 51%, Co 26%, Si 23%", "motion": "stretches Co–O"}, {"frequency_cm-1": 301, "symmetry": "B3u (∥ a)", "relative_intensity": 17, "raman_active": false, "kinetic_energy": "O 82%, Co 16%", "motion": "stretches Co–O"}, {"frequency_cm-1": 304, "symmetry": "Au", "relative_intensity": null, "raman_active": false, "kinetic_energy": "O 67%, Co 23%", "motion": "turns Si₂O₇ groups"}, {"frequency_cm-1": 316, "symmetry": "B1g", "relative_intensity": null, "raman_active": true, "kinetic_energy": "O 87%", "motion": "bends Si₂O₇ groups"}, {"frequency_cm-1": 326, "symmetry": "B1g", "relative_intensity": null, "raman_active": true, "kinetic_energy": "O 94%", "motion": "bends Si₂O₇ groups"}, {"frequency_cm-1": 327, "symmetry": "Ag", "relative_intensity": null, "raman_active": true, "kinetic_energy": "O 92%", "motion": "bends Si₂O₇ groups"}, {"frequency_cm-1": 333, "symmetry": "B1u (∥ c)", "relative_intensity": 13, "raman_active": false, "kinetic_energy": "O 58%, Co 36%", "motion": "stretches Co–O"}, {"frequency_cm-1": 342, "symmetry": "B2g", "relative_intensity": null, "raman_active": true, "kinetic_energy": "O 87%", "motion": "bends Si₂O₇ groups"}, {"frequency_cm-1": 352, "symmetry": "B3u (∥ a)", "relative_intensity": 8, "raman_active": false, "kinetic_energy": "O 86%", "motion": "turns Si₂O₇ groups"}, {"frequency_cm-1": 368, "symmetry": "B3g", "relative_intensity": null, "raman_active": true, "kinetic_energy": "O 89%", "motion": "bends Si₂O₇ groups"}, {"frequency_cm-1": 368, "symmetry": "Au", "relative_intensity": null, "raman_active": false, "kinetic_energy": "O 91%", "motion": "bends Si₂O₇ groups"}, {"frequency_cm-1": 383, "symmetry": "B1u (∥ c)", "relative_intensity": 0, "raman_active": false, "kinetic_energy": "O 80%", "motion": "bends Si₂O₇ groups"}, {"frequency_cm-1": 384, "symmetry": "Ag", "relative_intensity": null, "raman_active": true, "kinetic_energy": "O 73%, Si 22%", "motion": "bends Si₂O₇ groups"}, {"frequency_cm-1": 386, "symmetry": "B2u (∥ b)", "relative_intensity": 0, "raman_active": false, "kinetic_energy": "O 93%", "motion": "bends Si₂O₇ groups"}, {"frequency_cm-1": 402, "symmetry": "B3u (∥ a)", "relative_intensity": 23, "raman_active": false, "kinetic_energy": "O 88%", "motion": "stretches Co–O"}, {"frequency_cm-1": 412, "symmetry": "Au", "relative_intensity": null, "raman_active": false, "kinetic_energy": "O 79%", "motion": "bends Si₂O₇ groups"}, {"frequency_cm-1": 417, "symmetry": "Ag", "relative_intensity": null, "raman_active": true, "kinetic_energy": "O 91%", "motion": "stretches Co–O"}, {"frequency_cm-1": 432, "symmetry": "B1u (∥ c)", "relative_intensity": 13, "raman_active": false, "kinetic_energy": "O 81%", "motion": "stretches Co–O"}, {"frequency_cm-1": 437, "symmetry": "B3g", "relative_intensity": null, "raman_active": true, "kinetic_energy": "O 87%", "motion": "stretches Co–O"}, {"frequency_cm-1": 442, "symmetry": "B1g", "relative_intensity": null, "raman_active": true, "kinetic_energy": "O 69%, Si 29%", "motion": "bends Si₂O₇ groups"}, {"frequency_cm-1": 443, "symmetry": "B2u (∥ b)", "relative_intensity": 55, "raman_active": false, "kinetic_energy": "O 69%, Si 26%", "motion": "bends Si₂O₇ groups"}, {"frequency_cm-1": 455, "symmetry": "B2g", "relative_intensity": null, "raman_active": true, "kinetic_energy": "O 99%", "motion": "bends Si₂O₇ groups"}, {"frequency_cm-1": 469, "symmetry": "B3u (∥ a)", "relative_intensity": 7, "raman_active": false, "kinetic_energy": "O 95%", "motion": "bends Si₂O₇ groups"}, {"frequency_cm-1": 478, "symmetry": "B3g", "relative_intensity": null, "raman_active": true, "kinetic_energy": "O 74%, Si 25%", "motion": "bends Si₂O₇ groups"}, {"frequency_cm-1": 480, "symmetry": "B1u (∥ c)", "relative_intensity": 11, "raman_active": false, "kinetic_energy": "O 86%", "motion": "bends Si₂O₇ groups"}, {"frequency_cm-1": 483, "symmetry": "B2u (∥ b)", "relative_intensity": 0, "raman_active": false, "kinetic_energy": "O 72%, Si 27%", "motion": "bends Si₂O₇ groups"}, {"frequency_cm-1": 503, "symmetry": "B3u (∥ a)", "relative_intensity": 8, "raman_active": false, "kinetic_energy": "O 64%, Si 27%", "motion": "bends Si₂O₇ groups"}, {"frequency_cm-1": 509, "symmetry": "Ag", "relative_intensity": null, "raman_active": true, "kinetic_energy": "O 90%", "motion": "bends Si₂O₇ groups"}, {"frequency_cm-1": 523, "symmetry": "Au", "relative_intensity": null, "raman_active": false, "kinetic_energy": "O 85%", "motion": "bends Si₂O₇ groups"}, {"frequency_cm-1": 533, "symmetry": "B2u (∥ b)", "relative_intensity": 7, "raman_active": false, "kinetic_energy": "O 91%", "motion": "stretches Co–O"}, {"frequency_cm-1": 533, "symmetry": "B2g", "relative_intensity": null, "raman_active": true, "kinetic_energy": "O 95%", "motion": "stretches Co–O"}, {"frequency_cm-1": 539, "symmetry": "B3g", "relative_intensity": null, "raman_active": true, "kinetic_energy": "O 77%, Si 20%", "motion": "bends Si₂O₇ groups"}, {"frequency_cm-1": 555, "symmetry": "B1u (∥ c)", "relative_intensity": 3, "raman_active": false, "kinetic_energy": "O 66%, Si 32%", "motion": "bends Si₂O₇ groups"}, {"frequency_cm-1": 559, "symmetry": "B2g", "relative_intensity": null, "raman_active": true, "kinetic_energy": "O 83%, Si 16%", "motion": "bends Si₂O₇ groups"}, {"frequency_cm-1": 582, "symmetry": "Ag", "relative_intensity": null, "raman_active": true, "kinetic_energy": "O 85%", "motion": "bends Si₂O₇ groups"}, {"frequency_cm-1": 679, "symmetry": "B1u (∥ c)", "relative_intensity": 11, "raman_active": false, "kinetic_energy": "O 72%, Si 26%", "motion": "stretches Si–O symmetrically"}, {"frequency_cm-1": 700, "symmetry": "Ag", "relative_intensity": null, "raman_active": true, "kinetic_energy": "O 59%, Si 41%", "motion": "stretches Si–O symmetrically"}, {"frequency_cm-1": 789, "symmetry": "B3g", "relative_intensity": null, "raman_active": true, "kinetic_energy": "O 75%, Si 25%", "motion": "stretches Si–O"}, {"frequency_cm-1": 792, "symmetry": "B2u (∥ b)", "relative_intensity": 46, "raman_active": false, "kinetic_energy": "O 77%, Si 23%", "motion": "stretches Si–O"}, {"frequency_cm-1": 843, "symmetry": "B3g", "relative_intensity": null, "raman_active": true, "kinetic_energy": "O 94%", "motion": "stretches Si–O"}, {"frequency_cm-1": 846, "symmetry": "B2u (∥ b)", "relative_intensity": 0, "raman_active": false, "kinetic_energy": "O 95%", "motion": "stretches Si–O"}, {"frequency_cm-1": 858, "symmetry": "B1g", "relative_intensity": null, "raman_active": true, "kinetic_energy": "O 57%, Si 42%", "motion": "stretches Si–O antisymmetrically"}, {"frequency_cm-1": 865, "symmetry": "B1u (∥ c)", "relative_intensity": 0, "raman_active": false, "kinetic_energy": "O 79%, Si 21%", "motion": "stretches Si–O symmetrically"}, {"frequency_cm-1": 869, "symmetry": "Ag", "relative_intensity": null, "raman_active": true, "kinetic_energy": "O 55%, Si 45%", "motion": "stretches Si–O antisymmetrically"}, {"frequency_cm-1": 873, "symmetry": "B2g", "relative_intensity": null, "raman_active": true, "kinetic_energy": "O 55%, Si 45%", "motion": "stretches Si–O antisymmetrically"}, {"frequency_cm-1": 873, "symmetry": "Au", "relative_intensity": null, "raman_active": false, "kinetic_energy": "O 55%, Si 45%", "motion": "stretches Si–O antisymmetrically"}, {"frequency_cm-1": 877, "symmetry": "B3u (∥ a)", "relative_intensity": 100, "raman_active": false, "kinetic_energy": "O 56%, Si 44%", "motion": "stretches Si–O antisymmetrically"}, {"frequency_cm-1": 885, "symmetry": "B1u (∥ c)", "relative_intensity": 78, "raman_active": false, "kinetic_energy": "O 55%, Si 45%", "motion": "stretches Si–O antisymmetrically"}, {"frequency_cm-1": 902, "symmetry": "Ag", "relative_intensity": null, "raman_active": true, "kinetic_energy": "O 75%, Si 25%", "motion": "stretches Si–O symmetrically"}, {"frequency_cm-1": 904, "symmetry": "B3g", "relative_intensity": null, "raman_active": true, "kinetic_energy": "O 61%, Si 39%", "motion": "stretches Si–O antisymmetrically"}, {"frequency_cm-1": 914, "symmetry": "B2u (∥ b)", "relative_intensity": 35, "raman_active": false, "kinetic_energy": "O 58%, Si 41%", "motion": "stretches Si–O antisymmetrically"}]}, "ground_state": {"method": "r²SCAN+U", "program": "dft", "energy_above_hull_meV_per_atom": 23, "magnetic_order": "antiferromagnetic"}, "notes_on_the_results": {"notes": ["The Born charges, as means over directions and each element's atoms, are 2.23 for Co, 3.54 for Si and −2.00 for O. A line's dipole needn't follow from the mean Born charges, since their principal values run from −2.81 to −1.29 for O.", "The remaining notes are on the crystal's structure and ground state.", "The crystal lies 23 meV per atom above another structure of this formula, one from the Materials Project in space group Pnma."]}, "run_times": {"this_property": ["r²SCAN+U finite-difference Γ-point phonons with their ground state (56 atoms, 32 k-points, spin-polarised): 2.3 h on 16 vCPUs (AMD EPYC).", "r²SCAN+U single point with Berry-phase polarisation, 169 runs (56 atoms, 60 k-points, spin-polarised): 80 s to 5.1 min each on 16 vCPUs, summing to 6.8 h.", "HSE06 single point (56 atoms, 12 k-points, spin-polarised): 2.9 h on 16 vCPUs (AMD EPYC).", "HSE06 DFPT permittivity and Born charges with their ground state (56 atoms, 12 k-points, further k-points of its own for the field's response, spin-polarised): 64 min on 32 vCPUs (Intel Xeon).", "Together these used 226 vCPU-hours."]}}